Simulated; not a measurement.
{"material": "amorphous Ge₄₆As₁₇Te₂₄Se₁₃", "nominal_atomic_percent": {"As": 17.0, "Ge": 46.0, "Se": 13.0, "Te": 24.0}, "how_its_cells_were_made": "A learned potential (a NEP) cooled 6 melts of about 100 atoms (starting temperature 1200 K) at 0.7 K/ps, under 0.3 GPa, and another, PET-MAD, annealed them. VASP, in r²SCAN+rVV10 without spin, then relaxed each glass's atoms and volume at 0 K. The melts were cooled under a load, which was chosen to bring six trial glasses near their measured densities. So fast a quench leaves more disorder than a real glass has, and the composition may really crystallise or unmix.", "cell": "Number 1 of 6. One cell's values scatter about the glass's.", "atoms_in_the_cell": {"As": 16, "Ge": 45, "Se": 13, "Te": 24}, "structure": {"method": "A learned potential's quench, last relaxed in r²SCAN+rVV10 by our DFT code.", "cubic_cell_side_angstrom": 13.908, "positions_angstrom": {"As": [[4.58, 0.19, 13.39], [10.18, 7.48, 1.1], [13.87, 11.26, 0.53], [12.65, 1.04, 13.53], [2.63, 11.45, 11.05], [9.56, 12.38, 10.39], [1.7, 3.78, 8.22], [9.36, 1.36, 7.73], [13.36, 6.08, 1.69], [3.5, 8.22, 6.83], [6.22, 7.48, 13.17], [12.1, 5.54, 3.82], [10.29, 12.16, 0.84], [7.85, 3.22, 8.33], [4.8, 5.83, 0.37], [8.7, 12.44, 4.68]], "Ge": [[3.85, 5.7, 3.99], [12.05, 11.72, 12.87], [0.7, 13.57, 0.1], [12.24, 9.96, 5.0], [12.18, 4.04, 8.53], [3.43, 1.62, 1.06], [9.71, 9.5, 2.62], [8.42, 0.89, 5.48], [8.08, 13.27, 8.63], [3.73, 12.37, 8.44], [11.6, 7.67, 6.14], [5.02, 12.15, 0.82], [13.3, 8.8, 10.1], [5.91, 6.15, 2.62], [1.24, 5.98, 9.24], [11.18, 12.24, 4.95], [6.64, 7.2, 10.57], [3.05, 7.22, 10.48], [8.38, 6.49, 13.69], [1.74, 10.32, 13.04], [0.34, 11.24, 9.97], [7.87, 4.51, 3.28], [0.83, 4.02, 1.93], [3.97, 8.32, 1.17], [6.07, 9.85, 6.82], [3.44, 9.57, 4.5], [3.38, 9.47, 9.08], [4.12, 4.22, 8.13], [2.49, 13.58, 12.27], [5.89, 3.58, 13.81], [5.64, 2.2, 7.95], [8.19, 4.59, 6.21], [13.51, 2.95, 12.06], [9.77, 6.24, 3.18], [8.56, 3.55, 10.94], [4.56, 6.02, 6.4], [11.76, 3.08, 3.66], [0.81, 1.69, 9.42], [0.3, 12.19, 7.57], [9.32, 9.77, 10.21], [0.06, 4.4, 6.27], [12.8, 2.54, 1.5], [7.97, 12.92, 12.16], [5.7, 13.89, 9.09], [4.24, 13.64, 4.34]], "Se": [[12.19, 9.38, 2.68], [9.0, 0.13, 0.1], [12.98, 13.02, 10.99], [5.73, 10.15, 9.27], [2.81, 1.55, 10.84], [5.17, 2.73, 2.19], [6.01, 12.63, 2.91], [4.75, 11.98, 6.23], [6.82, 6.57, 6.84], [8.24, 4.16, 0.6], [9.4, 8.04, 4.87], [12.97, 5.79, 10.15], [3.04, 10.82, 1.22]], "Te": [[1.71, 7.69, 12.77], [6.77, 1.15, 11.2], [11.77, 13.18, 7.36], [1.66, 0.34, 2.46], [5.9, 1.9, 5.35], [8.49, 11.17, 6.95], [2.12, 3.71, 4.26], [11.99, 4.58, 13.81], [11.39, 9.32, 12.05], [2.15, 3.55, 13.62], [2.09, 7.57, 3.23], [11.38, 9.47, 8.32], [0.75, 11.08, 5.22], [10.99, 2.46, 10.48], [11.96, 13.31, 2.57], [0.97, 7.45, 7.02], [5.88, 8.79, 3.15], [1.98, 0.32, 7.23], [9.4, 2.0, 3.31], [9.25, 6.31, 11.18], [13.11, 1.92, 5.5], [6.65, 10.86, 13.13], [4.77, 5.04, 10.64], [10.18, 5.67, 7.69]]}}, "density": {"method": "The volume that VASP's r²SCAN+rVV10 gave after the learned potential's quench.", "known_error": "It was about 4% under the measured density in 32 chalcogenide glasses and films.", "g_per_cm3": 5.28}, "thermal_conductivity": {"method": "Calculated by the harmonic theory of Allen and Feldman, in r²SCAN+rVV10 without spin, by our plane-wave PAW DFT code. That relaxed the cell's atoms again at its volume, to 0.003 eV/Å, and found its force constants by perturbation theory, at 300 eV and Γ. They were interpolated to 4×4×4 wavevectors. The long-ranged forces of the Born charges are left out in this cell, where the filled and empty levels at that k-point, which may be a defect's, lie within 0.5 eV, and the levels there are smeared by 0.05 eV. A mode's diffusivity sums its couplings to the others by the heat flux, and we gave that sum's delta function a Gaussian's standard deviation of 0.4 meV, which is four spacings of the lower half of the modes. The modes have Bose–Einstein statistics, and the structure is frozen at every temperature. Anharmonicity, the long free paths of sound waves, any electrons' heat and a film's interfaces are left out.", "known_error": "It usually reads low, and it failed its check on changes. For about 35 chalcogenide glasses and films at room temperature, it gave a median of about 0.75 of the measured value, and 0.6 to 1.15 for eight in ten. Most bulk selenides read about 0.7, as did Ge₂Sb₂Te₅, the best-measured film, while one laboratory's films and two Te-rich glasses mostly read high. It followed the changes among bulk Ge–Ga–Se glasses, but among like tellurides it did worse than assuming none. Other temperatures are unchecked, and many such glasses soften or crystallise below 600 K.", "at_300_k_w_per_m_k": 0.186, "along_x_y_and_z_at_300_k_w_per_m_k": [0.177, 0.19, 0.191], "by_temperature_w_per_m_k": {"100 K": 0.169, "150 K": 0.179, "200 K": 0.183, "250 K": 0.185, "300 K": 0.186, "400 K": 0.187, "500 K": 0.188, "600 K": 0.188}}, "run_times": ["r²SCAN+rVV10 relaxation, perturbation theory and Allen–Feldman sums in our DFT code (98 atoms): 853 s on 16 vCPUs (AMD EPYC)."]}